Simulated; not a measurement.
{"material": "amorphous In₆₉Ga₃₁ oxide", "family": "amorphous oxide semiconductors", "design": {"base": "In", "second": "Ga", "second_percent": 31, "third": null, "third_percent": 0, "fourth": null, "fourth_percent": 0}, "nominal_atomic_percent": {"Ga": 12.4, "In": 27.6, "O": 60.0}, "method": "One cell of this glass, which learned potentials quenched from the melt and DFT then relaxed. One cell's values scatter about the glass's. Springs kept the hot anions from pairing. So fast a quench leaves more disorder than a real glass has, and the composition may really crystallise or unmix. VASP then calculated the cells in r²SCAN+rVV10 at one k-point, without spin. A cell counts as relaxed if no force is over 0.15 eV/Å. A learned potential proposes how the ions follow a strain or a field, and directions in which it slides are pinned. That can leave one cell's modulus a fifth too high. The moduli are Voigt's averages, an upper bound. Neighbours are counted within 1.32 times the cation's usual distance to its three nearest anions, and their means are over the cations. The mean bond length averages each kind of bond's median. The formation energy is from the elements' crystals and molecules, whose runs had their own cutoff and k-meshes, with no correction. The electrons' responses are plain r²SCAN's. ε∞ is from our DFT code, by perturbation theory on a 3×3×3 mesh, with the cells as VASP had relaxed them. The ions' part of κ is VASP's, with Born charges from a finite field at one k-point. The spectrum is VASP's, of independent electrons on a 3×3×3 mesh, with the empty bands raised by HSE06's shift. Tauc's line is fitted where α is 30,000 to 200,000 per cm, and no gap is given where it ends well below the cells' lowest transitions. The index is at 633 nm, from our DFT code's ε∞, with that spectrum's dispersion.", "check_against_measurements": {"summary": "Against measurements on dense films and bulk glasses of oxides and oxynitrides, this method's mean error, and its root-mean-square error in a change, were: density 1% low and 5% (45 cases); Young's modulus 18% low and 21% (29 cases); index 1% high and 3% (34 cases); dielectric constant κ 3% low and 37% (76 cases); Tauc gap 13% low and 23% (31 cases, and 1 with no value). Over amorphous materials of all sorts, they were 1% high and 2% for 50 bond lengths, and 1% high and 13% for 53 coordination numbers. No formation energy or thermal conductivity was compared. Those cases had ε∞ from VASP's finite field at one k-point, so the index and κ with our DFT code's ε∞ haven't been compared with measurements.", "properties": {"density": {"bar": "met", "least_change_taken_as_resolved": "12%"}, "Young's modulus": {"bar": "missed, with an error in a change of 21% (23% among films), against a bar of 11% and 64% for predicting no change", "least_change_taken_as_resolved": "26%"}, "refractive index": {"bar": "missed, with an error in a change of 4.1% among films, against a bar of 3.5% and 19% for predicting no change", "least_change_taken_as_resolved": "7%"}, "dielectric constant κ": {"bar": "missed, with an error in a change of 37% (45% among films), against a bar of 15% and 90% for predicting no change", "least_change_taken_as_resolved": "57%"}, "mean bond length": {"bar": "missed, with an error in a change of 2.7% among films, against a bar of 2% and 22% for predicting no change", "least_change_taken_as_resolved": "4%"}, "mean coordination number": {"bar": "missed, with an error in a change of 13% (15% among films), against a bar of 10% and 69% for predicting no change", "least_change_taken_as_resolved": "17%"}}}, "atoms_in_the_cell": {"Ga": 13, "In": 27, "O": 60}, "density_g_per_cm3": 6.358, "youngs_modulus_gpa": 98.744, "mean_coordination": 5.125, "mean_bond_length_angstrom": 2.082, "formation_energy_ev_per_atom": -1.837, "static_dielectric_constant": 16.307, "refractive_index": 2.127, "bulk_modulus_gpa": 107.644, "shear_modulus_gpa": 36.65, "electronic_dielectric_constant": 4.257, "hse06_gap_between_levels_at_gamma_ev": 2.248, "failures": [], "structure_from_the_learned_potential": {"cubic_cell_side_angstrom": 10.928, "positions_angstrom": {"Ga": [[6.167, 7.561, 8.562], [9.173, 7.38, 10.448], [9.244, 10.409, 0.466], [6.916, 6.359, 1.821], [5.612, 2.365, 8.565], [10.77, 4.481, 10.417], [2.507, 4.032, 9.043], [8.529, 5.774, 4.713], [0.725, 5.301, 4.714], [5.952, 8.731, 3.545], [4.556, 7.134, 5.93], [4.226, 4.162, 6.57], [8.352, 5.351, 8.318]], "In": [[3.753, 5.886, 3.266], [2.475, 1.443, 7.492], [2.987, 6.859, 10.44], [10.093, 0.415, 6.119], [7.709, 0.659, 3.359], [1.613, 1.195, 0.156], [3.105, 8.855, 2.555], [2.746, 3.781, 1.206], [9.331, 8.179, 6.933], [6.418, 9.323, 0.185], [10.504, 3.281, 2.657], [3.747, 9.79, 9.119], [1.63, 6.748, 7.678], [7.954, 10.876, 8.411], [0.431, 9.754, 9.01], [0.583, 10.628, 2.703], [2.471, 2.157, 4.238], [10.568, 3.725, 6.966], [9.016, 8.759, 3.452], [4.455, 0.532, 1.638], [7.415, 3.252, 5.949], [0.484, 6.649, 2.074], [6.112, 3.381, 3.01], [2.122, 9.549, 5.911], [5.757, 4.808, 10.627], [5.174, 0.58, 5.597], [7.975, 2.441, 0.559]], "O": [[3.899, 0.586, 3.825], [1.366, 5.646, 9.499], [1.165, 1.785, 2.636], [3.469, 1.998, 0.646], [8.034, 9.965, 1.84], [7.057, 4.526, 1.363], [3.304, 5.219, 7.761], [10.096, 0.329, 8.291], [3.96, 3.759, 2.99], [5.097, 6.244, 1.654], [10.597, 8.555, 2.187], [4.422, 7.902, 4.15], [2.505, 7.18, 1.478], [6.469, 1.971, 4.637], [6.293, 1.598, 1.862], [6.554, 10.163, 4.463], [0.309, 5.709, 6.46], [7.29, 7.443, 3.275], [0.805, 3.464, 4.783], [3.713, 4.856, 10.546], [9.655, 4.208, 8.884], [3.709, 2.468, 5.928], [1.384, 3.264, 10.47], [5.905, 3.75, 7.275], [8.565, 5.002, 6.501], [9.83, 3.332, 0.608], [9.857, 9.066, 10.292], [6.574, 3.011, 9.983], [1.271, 0.598, 5.894], [2.08, 8.391, 9.302], [4.98, 10.696, 10.505], [9.166, 7.004, 8.597], [1.69, 9.377, 3.949], [10.025, 5.325, 3.65], [7.12, 4.685, 4.308], [2.439, 10.432, 1.386], [9.706, 10.716, 4.03], [10.745, 0.376, 0.841], [3.063, 7.864, 6.658], [10.209, 6.129, 0.34], [3.738, 10.593, 7.032], [1.09, 4.648, 1.974], [8.504, 9.993, 6.555], [1.833, 6.465, 3.913], [6.348, 1.02, 7.528], [6.093, 7.533, 6.765], [1.369, 3.127, 7.799], [5.156, 9.339, 1.971], [9.168, 7.458, 5.065], [7.141, 9.039, 9.124], [8.626, 2.381, 2.731], [3.809, 2.563, 8.737], [9.251, 2.313, 6.184], [7.557, 7.461, 0.458], [4.73, 7.893, 9.713], [0.452, 8.701, 7.122], [2.013, 0.209, 9.236], [4.397, 5.436, 5.243], [6.771, 5.862, 9.131], [8.002, 0.503, 10.482]]}}, "structure_relaxed_by_dft": {"cubic_cell_side_angstrom": 10.906, "positions_angstrom": {"Ga": [[6.157, 7.548, 8.547], [9.149, 7.361, 10.434], [9.224, 10.392, 0.469], [6.901, 6.337, 1.82], [5.606, 2.359, 8.552], [10.749, 4.472, 10.398], [2.498, 4.031, 9.026], [8.495, 5.783, 4.686], [0.713, 5.291, 4.717], [5.949, 8.709, 3.542], [4.548, 7.117, 5.918], [4.216, 4.155, 6.559], [8.324, 5.325, 8.302]], "In": [[3.716, 5.874, 3.257], [2.472, 1.438, 7.466], [2.977, 6.85, 10.432], [10.078, 0.413, 6.097], [7.692, 0.664, 3.365], [1.615, 1.194, 0.146], [3.109, 8.844, 2.551], [2.742, 3.767, 1.2], [9.3, 8.157, 6.93], [6.428, 9.334, 0.179], [10.49, 3.27, 2.661], [3.741, 9.77, 9.096], [1.615, 6.749, 7.673], [7.947, 10.866, 8.388], [0.431, 9.743, 8.997], [0.581, 10.604, 2.686], [2.477, 2.148, 4.213], [10.541, 3.712, 6.957], [9.001, 8.753, 3.456], [4.459, 0.522, 1.615], [7.394, 3.25, 5.93], [0.471, 6.639, 2.09], [6.068, 3.374, 3.001], [2.121, 9.528, 5.891], [5.738, 4.797, 10.614], [5.163, 0.573, 5.584], [7.963, 2.44, 0.569]], "O": [[3.895, 0.563, 3.805], [1.342, 5.638, 9.487], [1.179, 1.784, 2.608], [3.484, 1.995, 0.635], [8.014, 9.945, 1.849], [7.056, 4.503, 1.361], [3.293, 5.229, 7.744], [10.083, 0.344, 8.272], [3.924, 3.736, 3.005], [5.071, 6.196, 1.655], [10.571, 8.549, 2.172], [4.405, 7.89, 4.142], [2.497, 7.161, 1.491], [6.438, 1.968, 4.628], [6.287, 1.592, 1.86], [6.551, 10.139, 4.469], [0.304, 5.697, 6.467], [7.284, 7.403, 3.29], [0.801, 3.447, 4.77], [3.698, 4.848, 10.52], [9.619, 4.166, 8.874], [3.705, 2.457, 5.908], [1.379, 3.249, 10.448], [5.901, 3.756, 7.269], [8.545, 5.001, 6.476], [9.817, 3.321, 0.621], [9.836, 9.049, 10.267], [6.563, 3.006, 9.973], [1.277, 0.604, 5.86], [2.068, 8.375, 9.294], [4.978, 10.688, 10.466], [9.163, 6.972, 8.585], [1.687, 9.363, 3.934], [10.001, 5.325, 3.627], [7.097, 4.671, 4.282], [2.438, 10.4, 1.353], [9.701, 10.705, 4.019], [10.722, 0.391, 0.832], [3.063, 7.858, 6.662], [10.188, 6.119, 0.359], [3.741, 10.567, 7.016], [1.101, 4.646, 1.977], [8.49, 9.973, 6.535], [1.818, 6.474, 3.927], [6.338, 1.017, 7.5], [6.108, 7.503, 6.739], [1.368, 3.12, 7.776], [5.162, 9.311, 1.957], [9.185, 7.454, 5.054], [7.146, 9.022, 9.099], [8.62, 2.371, 2.745], [3.798, 2.567, 8.706], [9.223, 2.303, 6.173], [7.529, 7.453, 0.464], [4.72, 7.879, 9.703], [0.449, 8.696, 7.104], [2.017, 0.213, 9.206], [4.392, 5.417, 5.217], [6.751, 5.851, 9.126], [7.967, 0.498, 10.463]]}}, "run_times": ["melt and quench on the learned potential PET-MAD-S 1.6 (100 atoms): 5,705 s on 4 vCPUs (Intel Xeon).", "r²SCAN response to a field in our DFT code, 4 runs (100 atoms): 27 to 30 s each on one H100."]}